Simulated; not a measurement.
{"material": "amorphous Ta₆₉Hf₃₁ oxide", "family": "optical oxide films and glasses", "design": {"base": "Ta", "second": "Hf", "second_percent": 31, "third": null, "third_percent": 0, "fourth": null, "fourth_percent": 0}, "nominal_atomic_percent": {"Hf": 9.27, "O": 70.1, "Ta": 20.63}, "method": "One cell of this glass, which learned potentials quenched from the melt and DFT then relaxed. One cell's values scatter about the glass's. Springs kept the hot anions from pairing. So fast a quench leaves more disorder than a real glass has, and the composition may really crystallise or unmix. VASP then calculated the cells in r²SCAN+rVV10 at one k-point, without spin. A cell counts as relaxed if no force is over 0.15 eV/Å. A learned potential proposes how the ions follow a strain or a field, and directions in which it slides are pinned. That can leave one cell's modulus a fifth too high. The moduli are Voigt's averages, an upper bound. Neighbours are counted within 1.32 times the cation's usual distance to its three nearest anions, and their means are over the cations. The mean bond length averages each kind of bond's median. The formation energy is from the elements' crystals and molecules, whose runs had their own cutoff and k-meshes, with no correction. The electrons' responses are plain r²SCAN's. The spectrum is of independent electrons on a finer mesh, with the empty bands raised by HSE06's shift. Tauc's line is fitted where α is 30,000 to 200,000 per cm, and no gap is given where it ends well below the cells' lowest transitions. The index is at 633 nm, from ε∞ in a finite field, with that spectrum's dispersion.", "check_against_measurements": {"summary": "Against measurements on dense films and bulk glasses of oxides and oxynitrides, this method's mean error, and its root-mean-square error in a change, were: density 1% low and 5% (45 cases); Young's modulus 18% low and 21% (29 cases); index 1% high and 3% (34 cases); dielectric constant κ 3% low and 37% (76 cases); Tauc gap 13% low and 23% (31 cases, and 1 with no value). Over amorphous materials of all sorts, they were 1% high and 2% for 50 bond lengths, and 1% high and 13% for 53 coordination numbers. No formation energy or thermal conductivity was compared.", "properties": {"density": {"bar": "met", "least_change_taken_as_resolved": "12%"}, "Young's modulus": {"bar": "missed, with an error in a change of 21% (23% among films), against a bar of 11% and 64% for predicting no change", "least_change_taken_as_resolved": "26%"}, "refractive index": {"bar": "missed, with an error in a change of 4.1% among films, against a bar of 3.5% and 19% for predicting no change", "least_change_taken_as_resolved": "7%"}, "dielectric constant κ": {"bar": "missed, with an error in a change of 37% (45% among films), against a bar of 15% and 90% for predicting no change", "least_change_taken_as_resolved": "57%"}, "Tauc gap": {"bar": "missed, with an error in a change of 23%, against a bar of 9% and 39% for predicting no change", "least_change_taken_as_resolved": "26%"}, "mean bond length": {"bar": "missed, with an error in a change of 2.7% among films, against a bar of 2% and 22% for predicting no change", "least_change_taken_as_resolved": "4%"}, "mean coordination number": {"bar": "missed, with an error in a change of 13% (15% among films), against a bar of 10% and 69% for predicting no change", "least_change_taken_as_resolved": "17%"}}}, "atoms_in_the_cell": {"Hf": 9, "O": 68, "Ta": 20}, "density_g_per_cm3": 7.661, "youngs_modulus_gpa": 78.129, "mean_coordination": 5.655, "mean_bond_length_angstrom": 1.992, "formation_energy_ev_per_atom": -3.199, "static_dielectric_constant": 16.082, "refractive_index": 2.032, "tauc_gap_ev": 4.849, "bulk_modulus_gpa": 50.65, "shear_modulus_gpa": 31.43, "electronic_dielectric_constant": 3.975, "hse06_gap_between_levels_at_gamma_ev": 4.801, "failures": [], "structure_from_the_learned_potential": {"cubic_cell_side_angstrom": 11.136, "positions_angstrom": {"Hf": [[9.64, 10.223, 9.717], [0.159, 6.168, 7.519], [8.476, 9.86, 2.654], [0.024, 8.295, 1.121], [3.238, 7.658, 2.252], [9.498, 3.119, 6.806], [10.572, 0.735, 1.183], [1.99, 11.114, 10.363], [9.07, 6.249, 2.846]], "O": [[3.961, 3.932, 8.341], [9.405, 3.526, 4.803], [4.518, 6.02, 1.852], [7.56, 1.591, 4.999], [6.508, 7.717, 6.063], [7.909, 10.578, 6.829], [5.631, 10.296, 4.994], [10.968, 0.415, 10.265], [0.283, 6.297, 9.661], [8.818, 9.903, 4.591], [9.956, 6.254, 0.76], [0.353, 9.95, 5.314], [8.09, 4.561, 6.869], [5.023, 6.12, 10.021], [4.688, 3.601, 2.844], [6.659, 9.908, 1.89], [4.485, 7.478, 4.014], [8.914, 0.688, 2.657], [1.494, 1.322, 1.093], [2.886, 4.817, 10.658], [4.838, 8.224, 0.909], [2.159, 5.689, 8.143], [0.518, 3.948, 0.189], [5.597, 5.47, 7.033], [8.704, 2.114, 8.403], [10.075, 8.347, 10.378], [1.822, 7.143, 0.701], [6.686, 1.76, 0.005], [10.987, 5.48, 3.088], [3.673, 7.206, 6.658], [6.022, 1.177, 7.687], [1.136, 9.759, 0.445], [10.116, 1.206, 6.091], [4.528, 9.437, 7.305], [9.655, 10.083, 0.949], [3.457, 4.644, 5.251], [2.564, 0.672, 4.104], [0.821, 5.945, 5.618], [4.222, 2.883, 0.115], [10.904, 4.2, 7.466], [9.43, 2.236, 0.33], [9.016, 4.684, 10.092], [4.959, 0.971, 2.012], [2.85, 9.298, 5.442], [1.137, 3.098, 4.632], [7.838, 10.988, 9.712], [3.538, 9.704, 2.667], [9.397, 6.748, 8.116], [8.621, 6.415, 4.763], [2.145, 1.964, 9.917], [2.906, 7.978, 9.316], [9.688, 8.165, 2.583], [1.019, 8.027, 7.314], [6.41, 3.406, 9.231], [6.141, 4.543, 0.558], [3.904, 10.716, 11.011], [10.14, 9.928, 7.849], [2.588, 5.925, 3.272], [6.226, 5.183, 4.456], [0.454, 0.042, 2.957], [7.069, 2.728, 2.739], [2.063, 10.453, 8.496], [7.263, 6.711, 1.998], [8.884, 4.229, 2.193], [2.238, 3.311, 2.261], [7.467, 7.109, 10.478], [1.352, 8.472, 2.914], [10.681, 2.403, 2.616]], "Ta": [[8.809, 2.504, 3.409], [5.781, 2.604, 1.419], [2.1, 6.44, 10.025], [4.52, 5.209, 3.632], [3.761, 5.321, 7.003], [4.899, 8.584, 5.635], [1.404, 1.867, 3.203], [2.216, 3.059, 0.259], [9.206, 6.635, 9.979], [7.155, 1.585, 9.207], [6.624, 0.401, 6.042], [9.819, 4.028, 0.5], [6.013, 6.587, 0.607], [9.842, 10.537, 6.091], [7.207, 5.878, 5.92], [2.625, 8.907, 7.617], [1.731, 10.014, 4.053], [4.84, 10.307, 1.441], [1.212, 4.965, 4.158], [4.917, 4.242, 9.939]]}}, "structure_relaxed_by_dft": {"cubic_cell_side_angstrom": 11.102, "positions_angstrom": {"Hf": [[9.575, 10.206, 9.73], [0.166, 6.136, 7.44], [8.436, 9.825, 2.647], [0.013, 8.266, 1.108], [3.217, 7.645, 2.216], [9.513, 3.058, 6.809], [10.549, 0.744, 1.199], [1.955, 0.011, 10.305], [9.032, 6.236, 2.851]], "O": [[3.929, 3.878, 8.311], [9.431, 3.51, 4.81], [4.514, 6.029, 1.824], [7.571, 1.599, 4.992], [6.514, 7.681, 6.095], [7.869, 10.551, 6.828], [5.645, 10.235, 4.947], [10.92, 0.447, 10.248], [0.252, 6.294, 9.591], [8.76, 9.834, 4.591], [9.893, 6.237, 0.746], [0.343, 9.876, 5.303], [8.062, 4.453, 6.856], [4.989, 6.126, 9.953], [4.682, 3.63, 2.811], [6.625, 9.909, 1.868], [4.515, 7.46, 3.988], [8.906, 0.671, 2.678], [1.52, 1.344, 1.132], [2.891, 4.825, 10.637], [4.809, 8.226, 0.876], [2.158, 5.658, 8.112], [0.519, 4.006, 0.193], [5.603, 5.415, 7.037], [8.698, 2.064, 8.405], [10.03, 8.322, 10.34], [1.792, 7.125, 0.681], [6.643, 1.747, 0.006], [10.967, 5.48, 3.035], [3.707, 7.169, 6.663], [5.974, 1.18, 7.654], [1.113, 9.754, 0.433], [10.101, 1.151, 6.079], [4.526, 9.445, 7.278], [9.602, 10.065, 0.935], [3.498, 4.614, 5.211], [2.562, 0.645, 4.144], [0.851, 5.834, 5.563], [4.192, 2.887, 0.118], [10.89, 4.168, 7.483], [9.392, 2.252, 0.383], [8.976, 4.672, 10.039], [4.887, 0.981, 2.039], [2.854, 9.22, 5.424], [1.138, 3.049, 4.679], [7.756, 10.921, 9.692], [3.496, 9.687, 2.643], [9.338, 6.712, 8.008], [8.646, 6.386, 4.787], [2.076, 2.01, 9.903], [2.89, 7.973, 9.288], [9.666, 8.145, 2.579], [1.037, 7.982, 7.245], [6.4, 3.4, 9.193], [6.13, 4.555, 0.536], [3.874, 10.74, 10.954], [10.096, 9.862, 7.868], [2.616, 5.939, 3.267], [6.267, 5.193, 4.45], [0.461, 0.032, 2.965], [7.055, 2.699, 2.724], [2.028, 10.438, 8.441], [7.241, 6.735, 1.982], [8.847, 4.233, 2.216], [2.16, 3.389, 2.32], [7.441, 7.096, 10.405], [1.338, 8.436, 2.888], [10.662, 2.395, 2.642]], "Ta": [[8.79, 2.491, 3.423], [5.738, 2.583, 1.433], [2.077, 6.421, 9.968], [4.553, 5.247, 3.623], [3.762, 5.276, 6.974], [4.917, 8.547, 5.624], [1.41, 1.848, 3.237], [2.195, 3.086, 0.29], [9.177, 6.612, 9.89], [7.114, 1.568, 9.175], [6.592, 0.408, 6.013], [9.779, 4.059, 0.506], [5.995, 6.579, 0.576], [9.796, 10.45, 6.102], [7.238, 5.846, 5.955], [2.631, 8.893, 7.578], [1.728, 9.96, 4.048], [4.804, 10.28, 1.412], [1.238, 4.893, 4.06], [4.901, 4.239, 9.896]]}}, "run_times": ["melt and quench on the learned potential PET-MAD-S 1.6 (with VASP's single points, to correct its pressure), 6 runs (97 atoms): 4,912 to 7,134 s each on 4 vCPUs (AMD EPYC, Intel Xeon).", "r²SCAN+rVV10 relaxation in VASP, 6 runs (97 atoms): 386 to 2,500 s each on 16 vCPUs (AMD EPYC, Intel Xeon).", "r²SCAN response to a field in VASP, 4 runs (97 atoms): 1,251 to 3,382 s each on 16 vCPUs (AMD EPYC, Intel Xeon).", "r²SCAN+rVV10 force constants in VASP, 4 runs (97 atoms): 611 to 1,064 s each on 16 vCPUs (AMD EPYC, Intel Xeon).", "r²SCAN+rVV10 elastic constants in VASP, 6 runs (97 atoms): 886 to 1,216 s each on 16 vCPUs (AMD EPYC, Intel Xeon).", "HSE06 levels in VASP, 4 runs (97 atoms): 233 to 316 s each on 16 vCPUs (AMD EPYC).", "r²SCAN optical spectrum in VASP, 4 runs (97 atoms): 556 to 943 s each on 16 vCPUs (AMD EPYC, Intel Xeon).", "r²SCAN response to a field in VASP (again, by damped steps, as the Born charges had missed their sum rule), 2 runs (97 atoms): 3,690 to 4,191 s each on 16 vCPUs (AMD EPYC)."]}